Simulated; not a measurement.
{"formula": "Ti6WFe5", "space_group": "Immm", "property": "plasma frequency and Fermi velocity", "method": {"name": "r²SCAN", "program": "The DFT code and BoltzTraP2 26.3.1", "known_error": "In our tests on 28 metals, its plasma frequencies missed the measured ones by 13% in the median and were mostly too high, most of all in the magnets Fe and FeSn, at 1.7 and 2.6 times the measured."}, "notes": ["BoltzTraP2 interpolated the bands from 1455 irreducible k-points. The sums over the Fermi surface are at 300 K, without spin–orbit coupling. The plasma frequency is Drude's, unscreened. All electrons are taken to have one mean free path λ, which isn't calculated. Correlations that make electrons heavier are left out.", "These are the figures of the magnetic order that is given, and can change much with that order.", "The remaining notes are on the crystal's structure and ground state.", "r²SCAN puts the magnetic metals Cr, Fe and Co too low in energy beside many of their compounds, so one that has been made can seem unstable, most of all where that element is among its competing phases.", "r²SCAN can give a metal moments that are too large, or that the real one lacks, and can choose the wrong order."], "structure": {"cell": {"a": 4.303, "b": 6.088, "c": 12.752}, "sites": [["Ti", "4g", 0, 0.2573, 0], ["Ti", "8l", 0, 0.2458, 0.3306], ["W", "2b", 0, 0.5, 0.5], ["Fe", "2c", 0.5, 0.5, 0], ["Fe", "4i", 0, 0, 0.1656], ["Fe", "4j", 0.5, 0, 0.3317]], "relaxed_in": "r²SCAN", "starting_structure": "a guess, made by putting other elements into a known structure and scaling its cell"}, "values": {"plasma_frequency_eV": 4.3, "rms_fermi_velocity_1e5_m_per_s": 3.7, "resistivity_times_mean_free_path_1e-16_ohm_m2": 10.9, "lowest_plasma_frequency_eV": 4.04, "highest_plasma_frequency_eV": 4.45, "resistivity_times_mean_free_path_along_best_axis_1e-16_ohm_m2": 10.4, "resistivity_times_mean_free_path_along_worst_axis_1e-16_ohm_m2": 12.0, "spin_polarisation_of_current_percent": -17}, "ground_state": {"method": "r²SCAN", "program": "dft", "energy_above_hull_meV_per_atom": 78, "magnetic_order": "ferrimagnetic"}, "notes_on_the_results": {"notes": ["The plasma frequency is 4.45 eV along b, 4.39 along a and 4.04 along c, with a root mean square of 4.30.", "The resistivity times λ is 10.4 × 10⁻¹⁶ Ω m² along b, 10.5 along a and 12.0 along c, with a harmonic mean of 10.9.", "The mean plasma frequency is 2.76 eV for the majority spin and 3.29 eV for the minority spin, which add in squares. In these sums the two spins have 0.23 and 0.49 states per eV and atom, with root-mean-square velocities of 4.20 and 3.44 × 10⁵ m/s. With one relaxation time, the current's spin polarisation is 17%, in favour of the minority spin."]}, "run_times": {"this_property": ["r²SCAN single point with band energies, 10 runs (12 atoms, 540 k-points, spin-polarised): from 25 s (bands at 210 k-points) to 56 s (bands at 320 k-points) on 16 vCPUs (AMD EPYC), summing to 6.7 min.", "BoltzTraP2, band interpolation and Boltzmann transport, 4 runs (12 atoms): from 5 s (19 bands, 93 irreducible k-points) to 15 s (21 bands, 1,455 irreducible k-points) on 4 vCPUs (AMD EPYC), summing to 33 s.", "Together these used 1.8 vCPU-hours."]}}